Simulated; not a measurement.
{"formula": "TiC", "space_group": "Fm-3m", "property": "dilute substitutional solute", "of": {"solute": "Sr", "on_the_site_of": "Ti"}, "method": {"name": "r²SCAN supercell, relaxed in a fixed cell and corrected for its strain", "program": "dft", "known_error": "In pure non-magnetic metals, plain r²SCAN missed 22 measured heats of solution by 0.13 eV on average and up to 0.5, 32 changes of volume by 0.6 Å³ and up to 3.8, with transition metals' the worst, and 18 bindings with a vacancy by 0.07 eV and up to 0.2, and all three heats at saturation were 0.3 to 0.7 eV too high; no compound was checked."}, "notes": ["One atom of Sr took the place of one of Ti in a supercell of 72 atoms that repeats every 9.7 Å, and the atoms were relaxed in the fixed cell.", "No site between the atoms was calculated. Each relaxation kept its starting symmetry, so a lower form with less would have been missed. Zero-point motion and the entropy of vibrations are left out."], "caution": "Some of these results are doubtful; see the notes after them.", "values": {"replaces": "Ti", "heat_of_solution_from_its_element_eV": 6.69, "chemical_potential_of_the_replaced_atom_for_that_heat_from_its_element_eV": -1.96, "heat_of_solution_at_saturation_eV": 6.98, "change_of_volume_Å3_per_solute_atom": 14.6, "strongest_binding_with_a_neighbouring_vacancy_that_is_not_rare_at_that_chemical_potential_eV": 1.89, "that_vacancy_is_of": "C"}, "structure": {"cell": {"a": 4.328}, "sites": [["Ti", "4a", 0, 0, 0], ["C", "4b", 0.5, 0.5, 0.5]], "relaxed_in": "r²SCAN", "starting_structure": "a measured one from the Crystallography Open Database"}, "ground_state": {"method": "r²SCAN", "program": "dft", "energy_above_hull_meV_per_atom": 0, "magnetic_order": "none"}, "notes_on_the_results": {"notes": ["Its heat of solution on Ti is 6.69 eV, counted from fcc Sr (space group Fm-3m, ferromagnetic in r²SCAN, unlike the real metal; the moments lower it by about 8 meV per atom). That is for the growth of the host that favours the solute most, with a chemical potential, counted from the element at 0 K, of −1.96 eV for Ti, in equilibrium with elemental C. At saturation the heat on Ti is 6.98 eV, with chemical potentials, counted from the elements at 0 K, of 0.00 eV for Sr and −1.67 eV for Ti, in equilibrium with elemental Sr and solid Sr₂C₃ from our own calculations. That heat depends on how stable solid Sr₂C₃ really is, for which only a predicted structure was used. The higher that is, the less dissolves there. The other elements' sites weren't calculated, and may be cheaper.", "Relaxing moves the nearest atoms: 6 C by 0.17 Å outwards on average. By the cell's stress and the host's bulk modulus, each atom of Sr would swell the crystal by 14.6 Å³, or 144% of a mean atom's volume. For the fixed cell's strain, 0.16 eV has been taken off its energy there. For so large a misfit, larger cells changed the heats by up to 0.2 eV in our tests. No moment was put on the solute.", "Its binding energy with a vacancy of C at 2.16 Å is 1.89 eV, so they attract. There the Sr, which is on Ti, moves 0.43 Å towards the empty site, which is 20% of the way. With other neighbours it is 0.21 eV for Ti at 3.06 Å. Each is counted from the solute and the vacancy in cells of their own, with every cell corrected for its strain. A lone vacancy takes 0.71 eV on C and 7.42 eV on Ti, in the growth for which the heat of solution is given. A kind that takes over 0.3 eV more than the cheapest is rare, and its binding doesn't count."]}, "run_times": {"this_property": ["Choice of a supercell: 4 s on 16 vCPUs (Intel Xeon).", "r²SCAN single point, 3 runs (2 atoms, 7,776 k-points): 40 to 48 s each on 4 vCPUs, summing to 2.3 min.", "r²SCAN single point, 9 runs: from 25 s (71 atoms, 3×3×3 k-mesh, spin-polarised) to 4.9 min (71 atoms, 6×6×6 k-mesh) on 16 vCPUs (AMD EPYC), summing to 14 min.", "r²SCAN single point (71 atoms, 6×6×6 k-mesh, spin-polarised): 6.8 min on 32 vCPUs (AMD EPYC).", "r²SCAN relaxation in a fixed cell, 11 runs (3×3×3 k-mesh): from 17 s (72 atoms, 4 steps) to 3.6 min (71 atoms, spin-polarised, 4 steps) on 16 vCPUs (AMD EPYC), summing to 11 min.", "Together these used 10 vCPU-hours.", "Its runs, timed or not, include those on the perfect crystal, but not any shared ones behind its elements' energies and its competing phases."]}}